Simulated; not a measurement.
{"formula": "ZnMnCrS4", "space_group": "Imma", "property": "magnetic ground state among collinear orders", "method": {"name": "r²SCAN", "program": "dft", "known_error": "On metals of V to Ni other than oxides and halides in our tests, it told rightly whether a magnet has a net moment or is an antiferromagnet in 82 of 96, made strong magnets' net moments 14% too large on average, and gave moments to 13 of 22 that have no magnetic order. Its competing phases and elements may have used one too. Put on one zero, their energies agreed within 0.13 meV per atom in nine of ten, but about one magnetic run in fifty ended in another state."}, "notes": ["The moments are spins alone, and a site's is that within a sphere whose radius is about 0.4 of its atom's shortest bond.", "A label such as S1 counts that element's sites, in the structure's order.", "The polarisation is averaged over about 0.1 eV.", "Without a U, r²SCAN can turn an insulating sulfide or selenide with moments into a metal, as r²SCAN did GaV₄S₈ in our tests, though most such metals had no gap in HSE06 either.", "r²SCAN can give a metal moments that are too large, or that the real one lacks, and can choose the wrong order."], "caution": "Some of these results are doubtful; see the notes after them.", "structure": {"cell": {"a": 7.066, "b": 7.106, "c": 10.128}, "sites": [["Zn", "4e", 0, 0.25, 0.6284], ["Mn", "4c", 0.25, 0.25, 0.25], ["Cr", "4a", 0, 0, 0], ["S", "8h", 0, 0.016, 0.2375], ["S", "8i", 0.2312, 0.25, 0.0054]], "relaxed_in": "r²SCAN", "starting_structure": "a calculated one from the Alexandria database"}, "values": {"magnetic_order": "ferromagnetic", "kind_of_order_is_decided_in_this_method": true, "net_moment_μB_per_formula_unit": 7.0, "magnetisation_T": 0.64, "site_moments_μB": {"Mn": 3.81, "Cr": 2.75, "S1": -0.06, "S2": -0.04}, "spin_polarisation_at_fermi_level_percent": 100, "whole_band_gap_of_the_insulating_spin_eV": 1.03, "list_of_orders": [{"order": "parallel spins", "energy_meV_per_magnetic_atom": 0}, {"order": "spins opposed in all of the Mn–Mn pairs at 3.53 Å, none of the Cr–Cr pairs at 3.55 Å and half of the Cr–Mn pairs at 3.56 Å", "energy_meV_per_magnetic_atom": 14.5}, {"order": "spins opposed in none of the Mn–Mn pairs at 3.53 Å, all of the Cr–Cr pairs at 3.55 Å and half of the Cr–Mn pairs at 3.56 Å", "energy_meV_per_magnetic_atom": 15.9}, {"order": "Cr opposed to Mn (spins opposed in none of the Mn–Mn pairs at 3.53 Å, none of the Cr–Cr pairs at 3.55 Å and all of the Cr–Mn pairs at 3.56 Å)", "energy_meV_per_magnetic_atom": 23}]}, "ground_state": {"method": "r²SCAN", "program": "dft", "energy_above_hull_meV_per_atom": 26}, "notes_on_the_results": {"notes": ["By their coarse meshes of k-points, the list's energies can be several meV off.", "This is the lowest state found from 12 collinear starts. The list's distances and energies, per Mn or Cr atom, are from rougher runs with fewer k-points, on the structure relaxed from parallel spins. With the two compared states relaxed and with the full k-points, the best other state lies 8.1 meV per Mn or Cr atom higher. The list leaves out further states, from +19.9 up.", "It is a half-metal, with its gap in the minority spin."]}}